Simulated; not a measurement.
{"formula": "Ba3SnO", "space_group": "Pm-3m", "property": "relaxed structure and formation energy", "method": {"name": "r²SCAN+rVV10", "program": "dft", "known_error": "On compounds with a large volume per atom in our tests, it missed measured formation enthalpies by 0.06 eV per atom and volumes by 1.7% on average."}, "notes": ["A learned potential took the relaxation's first steps, and DFT finished it. No distortion of lower symmetry was looked for, except any that an order of spins or orbitals brings, so the crystal may be unstable against one.", "The hull is built from a list of measured and predicted phases of these elements, in the same method. Most of those were relaxed by a learned potential and then loosely by DFT, which in a few left the potential's cell as it was.", "The states at the Fermi level are averaged over about 0.1 eV.", "The formation energy is relative to bcc Ba, grey Sn and O₂ molecules."], "caution": "Some of these results are doubtful; see the notes after them.", "structure": {"cell": {"a": 5.436}, "sites": [["Ba", "3c", 0, 0.5, 0.5], ["Sn", "1a", 0, 0, 0], ["O", "1b", 0.5, 0.5, 0.5]], "relaxed_in": "r²SCAN+rVV10", "before_relaxation": {"source": "a measured one from the Crystallography Open Database", "space_group": "Pm-3m", "cell": {"a": 5.448}, "sites": [["Ba", "3c", 0, 0.5, 0.5], ["Sn", "1a", 0, 0, 0], ["O", "1b", 0.5, 0.5, 0.5]]}}, "values": {"formation_energy_eV_per_atom": -1.674, "energy_above_hull_meV_per_atom": 0, "cohesive_energy_eV_per_atom": 4.27, "band_gap_eV": 0.0, "states_at_fermi_level_per_eV_per_atom": 0.02, "unenhanced_sommerfeld_coefficient_mJ_per_K2_per_mol_of_atoms": 0.05, "density_g_per_cm3": 5.65, "volume_Å3_per_atom": 32.13, "magnetic_order": "none", "formation_energy_with_spin_orbit_eV_per_atom": -1.676, "band_gap_with_spin_orbit_eV": 0.0, "states_at_fermi_level_with_spin_orbit_per_eV_per_atom": null, "dimensions_of_bonding": 3, "is_polar": false, "nearest_neighbours_Å": {"Ba–O": 2.72, "Ba–Sn": 3.84}, "neighbours": {"Ba": "2 O at 2.72 Å (180° apart), 8 Ba at 3.84 Å and 4 Sn at 3.84 Å", "Sn": "12 Ba at 3.84 Å [cuboctahedron]", "O": "6 Ba at 2.72 Å [OBa₆ octahedron]"}, "lowest_mixture_of_other_formulas": [{"formula": "Ba2Sn", "space_group": "Pnma", "share_of_atoms": 0.6, "formation_energy_eV_per_atom": -0.788, "structure_is_from": "the Materials Project"}, {"formula": "BaO", "space_group": "Fm-3m", "share_of_atoms": 0.4, "formation_energy_eV_per_atom": -2.831, "structure_is_from": "the Materials Project"}], "energy_above_that_mixture_meV_per_atom": -69}, "measured": ["Measured at an unlisted temperature: a = 5.448 Å (Widera and Schäfer, Materials Research Bulletin 15, 1805, 1980; COD 1525465). The relaxed volume is 0.7% smaller.", "Measured: volume 32.34 Å³/atom (diffraction)."], "notes_on_the_results": {"notes": ["The values with spin–orbit coupling rest on a further run, with no atom moved. All the others leave it out. The states vary steeply with energy near the Fermi level, so their average can be far from the density at that level itself.", "Another structure of this formula, one built by analogy with a form of Ba₃GeO, in space group Pnma, is level with the crystal, and has nearly the same volume.", "The relaxed crystal is itself among the listed phases, one from the Materials Project, and the Materials Project or the COD lists a sample in its space group.", "No moments survive from a start with parallel spins.", "It has no gap, as the valence and conduction bands overlap, by at least 0.23 eV.", "With spin–orbit coupling it has no gap, as the valence and conduction bands touch. Without it there is none, as they overlap by at least 0.23 eV.", "Its bands, in r²SCAN+rVV10, touch or overlap only slightly, and that functional can close a real gap."]}, "run_times": {"relaxation_and_ground_state": ["r²SCAN+rVV10 single point, 4 runs (5 atoms): from 5 s (256 k-points, light settings) to 10 s (54 k-points, spin-polarised) on 4 vCPUs (AMD EPYC), summing to 28 s.", "r²SCAN+rVV10 relaxation (5 atoms, 256 k-points, 4 steps): 16 s on 4 vCPUs (AMD EPYC).", "r²SCAN+rVV10 single point with band energies, 3 runs (5 atoms, 7×7×7 k-mesh): from 6 s (bands at 7 k-points) to 9 s (bands at 68 k-points) on 4 vCPUs, summing to 23 s.", "r²SCAN+rVV10 single point with band energies (5 atoms, 7×7×7 k-mesh, bands at 191 k-points): 4 s on 16 vCPUs (AMD EPYC).", "r²SCAN+rVV10 single point with density of states (5 atoms, 108 k-points, 864-point k-mesh for the density of states): 7 s on 4 vCPUs (AMD EPYC).", "r²SCAN+rVV10+SOC single point with density of states (5 atoms, 108 k-points, 864-point k-mesh for the density of states): 10 s on 16 vCPUs (AMD EPYC).", "r²SCAN+rVV10+SOC single point with band energies (5 atoms, 108 k-points, bands at 10 k-points): 22 s on 4 vCPUs (AMD EPYC).", "Together these used 10 vCPU-minutes."]}}